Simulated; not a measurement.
{"formula": "Tl3TiBr6", "space_group": "P2_1/c", "property": "electric field gradients and quadrupole couplings", "method": {"name": "r²SCAN+U+rVV10 (U = 1.4 eV on Ti)", "program": "dft", "known_error": "In our tests on 74 crystals, none a known magnet or with a U, 83 quadrupole couplings lay typically 10% from the measured ones, but small ones can be far off, and in four salts with nearly degenerate d orbitals Fe's Mössbauer splittings were mostly 1.6 to 3 times too large."}, "notes": ["The gradients are for atoms at rest. Vzz is the tensor's principal value of largest size. A coupling is the size of eQVzz/h, for the isotope's tabulated quadrupole moment Q (Stone, IAEA, INDC(NDS)-0833, 2021). A site's number counts its element's sites in the structure's order.", "Spin–orbit coupling is left out, which can move the gradients at and beside Tl. In our tests it moved some heavy elements' by next to nothing, and Bi's in Bi₂Se₃ by over half.", "We haven't compared a gradient at Tl1 and Tl2 with measurement, so the known error doesn't cover it.", "The gradients are those of the magnetic state, whose order, uneven filling of the orbitals or slight distortion can give a site a gradient or an asymmetry that the structure's symmetry forbids. Where it makes a site's atoms differ, the largest is given. An NQR line leaves out the hyperfine field of that order, which would split it.", "The remaining notes are on the crystal's structure and ground state.", "In our tests on five chlorides and bromides, the gap in r²SCAN with a U was up to 1.5 eV too narrow.", "r²SCAN+U+rVV10 can choose the wrong magnetic order, or give one to a crystal that really has none.", "A U can give moments to a compound with one d electron that really has none, as it does the metal SrVO₃, and VO₂, whose ions really pair."], "caution": "The crystal's structure or ground state is in some doubt; see the notes after the results.", "structure": {"cell": {"a": 7.174, "b": 8.412, "c": 12.307, "beta": 119.85}, "sites": [["Tl", "2a", 0, 0, 0], ["Tl", "4e", 0.1941, 0.0953, 0.747], ["Ti", "2d", 0.5, 0, 0.5], ["Br", "4e", 0.1512, 0.1516, 0.459], ["Br", "4e", 0.2974, 0.7318, 0.4337], ["Br", "4e", 0.4115, 0.0559, 0.2713]], "relaxed_in": "r²SCAN+U+rVV10 (U = 1.4 eV on Ti)", "starting_structure": "a calculated one from the Alexandria database"}, "values": {"sites": {"Tl1": {"Vzz_1e21_V_per_m2": 6.49, "asymmetry": 0.75}, "Tl2": {"Vzz_1e21_V_per_m2": 4.62, "asymmetry": 0.73}, "Ti": {"Vzz_1e21_V_per_m2": 8.19, "asymmetry": 0.2, "isotope": "49Ti", "quadrupole_coupling_size_MHz": 48.9, "highest_NQR_line_MHz": 10.4}, "Br1": {"Vzz_1e21_V_per_m2": 13.4, "asymmetry": 0.05, "Vzz_axis": "towards a neighbouring Ti", "isotope": "79Br", "quadrupole_coupling_size_MHz": 99.9, "highest_NQR_line_MHz": 50.0}, "Br2": {"Vzz_1e21_V_per_m2": 17.9, "asymmetry": 0.2, "Vzz_axis": "towards a neighbouring Ti", "isotope": "79Br", "quadrupole_coupling_size_MHz": 133, "highest_NQR_line_MHz": 67.2}, "Br3": {"Vzz_1e21_V_per_m2": 12.8, "asymmetry": 0.59, "Vzz_axis": "towards a neighbouring Ti", "isotope": "79Br", "quadrupole_coupling_size_MHz": 95.4, "highest_NQR_line_MHz": 50.4}}}, "ground_state": {"method": "r²SCAN+U+rVV10", "program": "dft", "energy_above_hull_meV_per_atom": 5, "magnetic_order": "ferromagnetic", "kind_of_order_is_decided_in_this_method": false}, "notes_on_the_results": {"notes": ["By Löwdin's projections, Br1's p orbital along the axis of Vzz holds 1.73 electrons, and the two across it 1.83 each on average; Br2's p orbital along the axis of Vzz holds 1.70 electrons, and the two across it 1.85 each on average; Br3's p orbital along the axis of Vzz holds 1.73 electrons, and the two across it 1.83 each on average. These counts move charge from anions to cations, so they compare only between sites with like neighbours, and to about 0.03 electron. In our tests an imbalance of under 0.2 electron followed the gradient poorly.", "The remaining notes are on the crystal's structure and ground state.", "The magnetic order is undecided, since the lowest states are too close to rank with confidence. The spins lie 7.2 Å or more apart and hardly couple, so they would be paramagnetic at all but the lowest temperatures.", "The gap depends on the order: in r²SCAN+U+rVV10 and on the same k-points, another state, with opposed spins and no net moment, has a gap that is 0.09 eV wider.", "The electrons with a U may settle in several states, and this is the lowest that a search found in this cell."]}, "run_times": {"this_property": ["r²SCAN+U+rVV10 single point with electric field gradients (20 atoms, 72 k-points, spin-polarised): 57 s on 16 vCPUs (Intel Xeon).", "r²SCAN+U+rVV10 single point (20 atoms, 72 k-points, spin-polarised): 2.4 min on 16 vCPUs (Intel Xeon).", "Together these used 53 vCPU-minutes."]}}